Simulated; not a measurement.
{"formula": "Zr5Ge3P", "space_group": "P6_3/mcm", "property": "electric field gradients and quadrupole couplings", "method": {"name": "r²SCAN", "program": "dft", "known_error": "In our tests on 74 crystals, 83 quadrupole couplings of various elements lay typically 10% from the measured ones, and within 25% four times in five, though small ones can be far off."}, "notes": ["The gradients are for atoms at rest. Vzz is the tensor's principal value of largest size. A coupling is the size of eQVzz/h, for the isotope's tabulated quadrupole moment Q (Stone, IAEA, INDC(NDS)-0833, 2021). A site's number counts its element's sites in the structure's order."], "caution": "Some of these results are doubtful; see the notes after them.", "structure": {"cell": {"a": 8.219, "c": 5.777}, "sites": [["Zr", "4d", "1/3", "2/3", 0], ["Zr", "6g", 0.2603, 0, 0.25], ["Ge", "6g", 0.6028, 0, 0.25], ["P", "2b", 0, 0, 0]], "relaxed_in": "r²SCAN", "starting_structure": "a guess, made by putting other elements into another crystal's structure, and relaxing or resizing it with learned potentials"}, "values": {"sites": {"Zr1": {"Vzz_1e21_V_per_m2": 0.96, "asymmetry": 0.0, "isotope": "91Zr", "quadrupole_coupling_size_MHz": 4.09, "highest_NQR_line_MHz": 1.23}, "Zr2": {"Vzz_1e21_V_per_m2": 3.79, "asymmetry": 0.59, "isotope": "91Zr", "quadrupole_coupling_size_MHz": 16.1, "highest_NQR_line_MHz": 4.57}, "Ge": {"Vzz_1e21_V_per_m2": 7.58, "asymmetry": 0.79, "Vzz_axis": "along c", "isotope": "73Ge", "quadrupole_coupling_size_MHz": 35.9, "highest_NQR_line_MHz": 5.67}, "P": {"Vzz_1e21_V_per_m2": 3.71, "asymmetry": 0.0}}}, "ground_state": {"method": "r²SCAN", "program": "dft", "energy_above_hull_meV_per_atom": 0, "magnetic_order": "none"}, "notes_on_the_results": {"notes": ["By Löwdin's projections, Ge's p orbital along the axis of Vzz holds 0.99 electrons, and the two across it 1.09 each on average. These counts move charge from anions to cations, so they compare only between sites with like neighbours, and to about 0.03 electron. In our tests an imbalance of under 0.2 electron followed the gradient poorly.", "At Zr1, Zr2 and P, a coarser mesh of k-points may change the gradient by up to a quarter, or by 0.04 × 10²¹ V/m² where it is small."]}, "run_times": {"this_property": ["r²SCAN single point with electric field gradients (18 atoms, 704 k-points): 13 s on 16 vCPUs (AMD EPYC).", "r²SCAN single point with electric field gradients (18 atoms, 324 k-points): 15 s on 4 vCPUs (AMD EPYC).", "r²SCAN single point (18 atoms, 324 k-points): 26 s on 4 vCPUs (AMD EPYC).", "Together these used 6.2 vCPU-minutes."]}}